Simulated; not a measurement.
{"material": "P4/mmm MnIr(112) on Fm-3m CoSi₂(110)", "family": "joints between two conductors", "design": {"substrate": "CoSi2", "film": "MnIr", "fit": 1}, "method": "One abrupt interface between two stoichiometric slabs in vacuum, at 0 K, with the film strained to the substrate. Indices are on the axes of each space group's standard setting. Each crystal was relaxed beforehand in r²SCAN+rVV10 in VASP. The learned potential PET-MAD ranked its faces and endings, and with D3 chose the arrangement, and but for magnetic metals and some other magnets set the film's thinning and inner displacements and each slab's far face, which DFT holds as they are. r²SCAN+rVV10 in our DFT code (PAW, 480 eV, dipole correction) relaxed up to 6 Å on each side of the interface, and the same atoms of each slab alone, for up to three pairs of endings. The values are those of the pair with the highest work of separation less the cost of its two cuts, which is the potential's less what the bare slabs gain in DFT.", "check_against_measurements": {"summary": "The works were compared with published values for 30 pairs. The 6 pairs of solid elements, whose values rest on estimated surface energies, were 0.27 J/m² off (root mean square), but the 24 of a metal on a carbide, nitride or boride, mostly measured as liquid drops and then raised by 28% (the median by which the solid metals' calculated surface energies exceed their liquids' measured surface tensions), were 1.3 J/m² too high on average, and their differences hardly beat predicting none (1.15 against 1.26 J/m²). The work functions of 41 faces, nearly all of elements, were 0.31 eV off, and 0.11 eV too low on average. Works between other compounds, and the distance, are unchecked. About a fifth of the library was added after this comparison: most of its magnets, ordered alloys and semimetals, every crystal of over 24 atoms, and those with Pr, Nd or a noble gas.", "properties": {"work of separation": {"bar": "missed, with an error in a change of 1.18 J/m², against a bar of 0.45 and 1.44 for predicting no change", "least_change_taken_as_resolved": "1.45 J/m²"}, "contact potential": {"bar": "missed, with an error in a change of 0.41 eV, against a bar of 0.30 and 0.82 for predicting no change", "least_change_taken_as_resolved": "0.45 eV"}}}, "warnings": ["r²SCAN often makes a magnetic metal's moments too large, as it may MnIr's.", "Nothing tests how far the two crystals would react in time, or whether this interface could be grown. Other faces, endings or oxygen contents can give very different values."], "substrate": {"formula": "CoSi2", "space_group": "Fm-3m", "lattice_lengths_A": [5.308, 5.308, 5.308], "face": "(110)", "cells_in_the_ending": 1, "outer_planes_before_relaxing": "CoSi₂, CoSi₂ at 1.9 Å", "on_the_relaxed_bare_face": "each element's outermost atom lies at a depth of 0.0 Å for Co and 0.1 Å for Si", "bare_work_function_eV": 5.02}, "film": {"formula": "MnIr", "space_group": "P4/mmm", "lattice_lengths_A": [2.728, 2.728, 3.598], "face": "(112)", "cells_in_the_ending": 1, "outer_planes_before_relaxing": "MnIr, MnIr at 1.3 Å, MnIr at 2.6 Å", "on_the_relaxed_bare_face": "each element's outermost atom lies at a depth of 0.0 Å for Mn and 0.2 Å for Ir", "note": "The lattice lengths are the unstrained crystal's, and the bare levels the strained film's.", "bare_work_function_eV": 4.33}, "fit": "1 cell of MnIr(112) on 1 of CoSi₂(110), with [1-10] along [1-10], in 19.9 Å² and 39 atoms; the film is strained by +0.6% and −2.7% in the plane and +1.2% along its normal", "values": {"work_of_separation_J_per_m2": 4.2, "shortest_distance_across_A": 2.36, "contact_potential_eV": -0.69}, "standard_errors": {}, "definitions": {"work_of_separation_J_per_m2": "The energy to part the interface into two relaxed slabs, with the film still strained.", "shortest_distance_across_A": "The shortest distance between an atom of the substrate and one of the film.", "contact_potential_eV": "The film's work function less the substrate's, on the bare faces that join."}, "search": ["the learned potential PET-MAD, with D3's dispersion, relaxed 32 placings, and has a work of separation of 4.71 J/m² for this one", "CoSi₂ ends, before relaxing and in one cell of its face, in CoSi₂, CoSi₂ at 1.9 Å", "MnIr ends, before relaxing and in one cell of its face, in MnIr, MnIr at 1.3 Å, MnIr at 2.6 Å", "MnIr's (112) is (101) on the fcc-like axes that are often used for it", "the potential has no spin, and was given V in place of Mn", "in the search, magnetic MnIr kept its bulk's structure throughout"], "other_endings": [], "bonding": "shortest distance across 2.36 Å (Ir–Si, the film's atom first); contacts within 1.17 times their covalent radii and 0.7 Å of both atoms' shortest: Ir–Si 10.0 per nm² at 2.36–2.38 Å, Mn–Si 10.0 per nm² at 2.44–2.47 Å, Mn–Co 10.0 per nm² at 2.59 Å", "magnetism": ["bulk MnIr is antiferromagnetic, with 3.4 µB on Mn, which came lowest from 6 collinear starts in VASP's r²SCAN before it was relaxed, by 252 meV for each magnetic atom; longer and non-collinear orders weren't tried, and the real crystal's may differ", "in our DFT code's spheres, which differ from VASP's, its magnetic atoms nearest the interface have 3.3 µB on Mn, against 4.0 µB on Mn at the bare face; inside the slab they have 3.3 µB on Mn", "MnIr's cells are counted as magnetic ones, and its slab's moments needn't cancel", "with spins started as in the bulk, the joined cell has 4.3 µB, and its parts 4.0"], "moments_of_the_structures_atoms_bohr_magnetons": [0.01, -0.0, -0.0, 0.0, -0.0, -0.0, -0.0, -0.0, -0.0, -0.01, 0.0, 0.0, -0.01, -0.0, -0.0, 0.02, -0.01, -0.01, 0.31, -0.02, -0.02, 3.97, -0.0, -3.5, 0.07, 3.36, -0.01, -3.36, 0.03, 3.33, -0.04, -3.34, 0.02, 3.43, -0.05, -3.47, 0.13, 3.27, 0.06], "structure": {"cell_A": [[3.753, 0.0, 0.0], [0.0, 5.308, 0.0], [0.0, 0.0, 38.4]], "symbols": "Co Si Si Co Si Si Co Si Si Co Si Si Co Si Si Co Si Si Co Si Si Mn Ir Mn Ir Mn Ir Mn Ir Mn Ir Mn Ir Mn Ir Mn Ir Mn Ir", "substrate_atoms": 21, "positions_from_the_learned_potential_A": [[3.75, 0.0, 7.32], [1.87, 1.28, 7.38], [1.87, 4.03, 7.38], [1.88, 2.66, 9.19], [3.75, 3.99, 9.16], [0.0, 1.32, 9.16], [3.75, 0.0, 11.03], [1.88, 1.33, 11.06], [1.88, 3.99, 11.06], [1.88, 2.65, 12.91], [0.0, 3.98, 12.91], [0.0, 1.33, 12.91], [3.75, 5.3, 14.8], [1.88, 1.31, 14.75], [1.88, 3.99, 14.75], [1.88, 2.65, 16.62], [0.0, 4.0, 16.66], [0.0, 1.3, 16.66], [0.0, 5.3, 18.64], [1.88, 1.36, 18.41], [1.88, 3.95, 18.41], [1.87, 0.74, 31.08], [1.87, 3.4, 31.08], [3.75, 4.63, 29.75], [3.75, 1.98, 29.75], [1.87, 3.21, 28.42], [1.87, 0.56, 28.42], [3.75, 1.79, 27.09], [3.75, 4.45, 27.09], [1.87, 0.37, 25.76], [1.87, 3.03, 25.76], [3.75, 4.26, 24.43], [3.75, 1.61, 24.43], [1.87, 2.84, 23.1], [1.87, 0.19, 23.1], [3.75, 1.42, 21.77], [3.75, 4.08, 21.77], [1.87, 0.0, 20.44], [1.87, 2.66, 20.44]], "relaxed_positions_A": [[3.75, 0.0, 7.32], [1.87, 1.28, 7.38], [1.87, 4.03, 7.38], [1.88, 2.66, 9.19], [3.75, 3.99, 9.16], [0.0, 1.32, 9.16], [3.75, 0.0, 11.03], [1.88, 1.33, 11.06], [1.88, 3.99, 11.06], [1.88, 2.65, 12.91], [0.0, 3.98, 12.91], [0.0, 1.33, 12.91], [3.75, 5.31, 14.81], [1.88, 1.32, 14.77], [1.88, 3.99, 14.76], [1.88, 2.66, 16.64], [-0.0, 4.02, 16.68], [-0.0, 1.31, 16.68], [-0.0, 5.33, 18.7], [1.88, 1.35, 18.43], [1.88, 3.96, 18.43], [1.87, 0.7, 31.06], [1.87, 3.35, 31.06], [3.75, 4.59, 29.73], [3.75, 1.93, 29.73], [1.87, 3.17, 28.4], [1.87, 0.51, 28.4], [3.75, 1.75, 27.07], [3.75, 4.4, 27.07], [1.87, 0.33, 25.74], [1.87, 2.98, 25.74], [3.75, 4.24, 24.39], [3.75, 1.57, 24.41], [1.87, 2.83, 23.12], [1.87, 0.17, 23.07], [3.75, 1.4, 21.72], [3.75, 4.03, 21.71], [1.88, -0.02, 20.48], [1.87, 2.64, 20.41]], "largest_force_eV_per_A": 0.033}, "run_times": ["structure search with the learned potential PET-MAD and D3 (39 atoms): 85 s on 16 vCPUs (AMD EPYC).", "r²SCAN+rVV10 relaxation of a slab in our DFT code, 3 runs (18 to 39 atoms): 35 to 427 s each on 16 vCPUs (AMD EPYC, Intel Xeon).", "r²SCAN+rVV10 single point of a slab in our DFT code, 3 runs (18 to 39 atoms): 13 to 118 s each on 16 vCPUs (AMD EPYC, Intel Xeon)."]}